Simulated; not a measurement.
{"material": "Im-3m Nb(110) on P2₁3 RhSi(110)", "family": "joints between two conductors", "design": {"substrate": "RhSi", "film": "Nb", "fit": 1}, "method": "One abrupt interface between two stoichiometric slabs in vacuum, at 0 K, with the film strained to the substrate. Indices are on the axes of each space group's standard setting. Each crystal was relaxed beforehand in r²SCAN+rVV10 in VASP. The learned potential PET-MAD ranked its faces and endings, and with D3 chose the arrangement, and but for magnetic metals and some other magnets set the film's thinning and inner displacements and each slab's far face, which DFT holds as they are. r²SCAN+rVV10 in our DFT code (PAW, 480 eV, dipole correction) relaxed up to 6 Å on each side of the interface, and the same atoms of each slab alone, for up to three pairs of endings. The values are those of the pair with the highest work of separation less the cost of its two cuts, which is the potential's less what the bare slabs gain in DFT.", "check_against_measurements": {"summary": "The works were compared with published values for 30 pairs. The 6 pairs of solid elements, whose values rest on estimated surface energies, were 0.27 J/m² off (root mean square), but the 24 of a metal on a carbide, nitride or boride, mostly measured as liquid drops and then raised by 28% (the median by which the solid metals' calculated surface energies exceed their liquids' measured surface tensions), were 1.3 J/m² too high on average, and their differences hardly beat predicting none (1.15 against 1.26 J/m²). The work functions of 41 faces, nearly all of elements, were 0.31 eV off, and 0.11 eV too low on average. Works between other compounds, and the distance, are unchecked. About a fifth of the library was added after this comparison: most of its magnets, ordered alloys and semimetals, every crystal of over 24 atoms, and those with Pr, Nd or a noble gas.", "properties": {"work of separation": {"bar": "missed, with an error in a change of 1.18 J/m², against a bar of 0.45 and 1.44 for predicting no change", "least_change_taken_as_resolved": "1.45 J/m²"}, "contact potential": {"bar": "missed, with an error in a change of 0.41 eV, against a bar of 0.30 and 0.82 for predicting no change", "least_change_taken_as_resolved": "0.45 eV"}}}, "warnings": ["Nothing tests how far the two crystals would react in time, or whether this interface could be grown. Other faces, endings or oxygen contents can give very different values."], "substrate": {"formula": "RhSi", "space_group": "P2_13", "lattice_lengths_A": [4.678, 4.678, 4.678], "face": "(110)", "cells_in_the_ending": 1, "outer_planes_before_relaxing": "Si, RhSi at 0.6 Å, Rh at 1.2 Å, Rh at 1.6 Å", "on_the_relaxed_bare_face": "each element's outermost atom lies at a depth of 0.0 Å for Si and 0.5 Å for Rh", "bare_work_function_eV": 5.13}, "film": {"formula": "Nb", "space_group": "Im-3m", "lattice_lengths_A": [3.294, 3.294, 3.294], "face": "(110)", "cells_in_the_ending": 1, "outer_planes_before_relaxing": "Nb, Nb at 2.3 Å", "note": "The lattice lengths are the unstrained crystal's, and the bare levels the strained film's.", "bare_work_function_eV": 4.67}, "fit": "4 cells of Nb(110) on 1 of RhSi(110), with [1-10] along [001], in 30.9 Å² and 52 atoms; the film is strained by +0.4% and +0.4% in the plane and −0.6% along its normal", "values": {"work_of_separation_J_per_m2": 4.08, "shortest_distance_across_A": 2.46, "contact_potential_eV": -0.45}, "standard_errors": {}, "definitions": {"work_of_separation_J_per_m2": "The energy to part the interface into two relaxed slabs, with the film still strained.", "shortest_distance_across_A": "The shortest distance between an atom of the substrate and one of the film.", "contact_potential_eV": "The film's work function less the substrate's, on the bare faces that join."}, "search": ["the learned potential PET-MAD, with D3's dispersion, relaxed 32 placings, and has a work of separation of 4.32 J/m² for this one", "RhSi ends, before relaxing and in one cell of its face, in Si, RhSi at 0.6 Å, Rh at 1.2 Å, Rh at 1.6 Å"], "other_endings": [], "bonding": "shortest distance across 2.46 Å (Nb–Si, the film's atom first); contacts within 1.17 times their covalent radii and 0.7 Å of both atoms' shortest: Nb–Si 19.4 per nm² at 2.46–2.87 Å, Nb–Rh 16.2 per nm² at 2.61–3.27 Å", "structure": {"cell_A": [[4.678, 0.0, 0.0], [0.0, 6.615, 0.0], [0.0, 0.0, 38.4]], "symbols": "Si Rh Si Rh Rh Rh Si Si Si Rh Si Rh Rh Rh Si Si Si Rh Si Rh Rh Rh Si Si Si Rh Si Rh Rh Rh Si Si Nb Nb Nb Nb Nb Nb Nb Nb Nb Nb Nb Nb Nb Nb Nb Nb Nb Nb Nb Nb", "substrate_atoms": 32, "positions_from_the_learned_potential_A": [[2.81, 6.53, 7.54], [0.49, 5.92, 8.07], [1.81, 3.9, 8.16], [4.11, 3.37, 8.76], [1.85, 1.65, 8.94], [2.77, 5.67, 9.76], [4.24, 1.1, 9.48], [0.4, 4.98, 10.28], [2.75, 3.29, 10.7], [0.47, 2.64, 11.32], [1.88, 0.62, 11.31], [4.22, 6.61, 11.97], [1.88, 4.95, 12.34], [2.79, 2.29, 12.95], [4.25, 4.35, 12.95], [0.43, 1.65, 13.56], [2.77, 0.0, 13.99], [0.45, 5.97, 14.6], [1.91, 3.92, 14.6], [4.22, 3.31, 15.23], [1.88, 1.66, 15.59], [2.79, 5.61, 16.22], [4.24, 1.04, 16.22], [0.42, 4.97, 16.86], [2.76, 3.37, 17.26], [0.46, 2.63, 17.82], [1.93, 0.6, 17.92], [4.16, 6.57, 18.52], [1.82, 5.0, 18.86], [2.84, 2.4, 19.49], [4.28, 4.36, 19.54], [0.53, 1.42, 19.91], [0.24, 6.06, 30.86], [0.24, 1.1, 28.64], [0.24, 6.07, 26.31], [0.25, 1.06, 23.99], [0.26, 5.99, 21.55], [2.58, 1.1, 30.86], [2.58, 2.76, 28.64], [2.58, 1.11, 26.31], [2.59, 2.73, 24.01], [2.64, 0.98, 21.68], [0.24, 2.75, 30.86], [0.24, 4.41, 28.64], [0.24, 2.76, 26.31], [0.24, 4.42, 23.99], [0.25, 2.84, 21.87], [2.58, 4.41, 30.86], [2.58, 6.06, 28.64], [2.58, 4.41, 26.31], [2.58, 6.06, 23.95], [2.54, 4.38, 21.63]], "relaxed_positions_A": [[2.81, 6.53, 7.54], [0.49, 5.92, 8.07], [1.81, 3.9, 8.16], [4.11, 3.37, 8.76], [1.85, 1.65, 8.94], [2.77, 5.67, 9.76], [4.24, 1.1, 9.48], [0.4, 4.98, 10.28], [2.75, 3.29, 10.7], [0.47, 2.64, 11.32], [1.88, 0.62, 11.31], [4.22, 6.61, 11.97], [1.88, 4.95, 12.34], [2.79, 2.29, 12.95], [4.25, 4.35, 12.95], [0.43, 1.65, 13.56], [2.77, 0.0, 13.99], [0.45, 5.97, 14.6], [1.91, 3.92, 14.6], [4.22, 3.31, 15.23], [1.88, 1.66, 15.6], [2.79, 5.61, 16.25], [4.24, 1.06, 16.23], [0.44, 4.96, 16.87], [2.76, 3.35, 17.3], [0.46, 2.63, 17.86], [1.95, 0.61, 17.92], [4.18, 6.56, 18.53], [1.82, 5.01, 18.92], [2.86, 2.4, 19.56], [4.27, 4.38, 19.57], [0.57, 1.37, 19.93], [0.25, 6.01, 30.9], [0.25, 1.06, 28.69], [0.25, 6.02, 26.35], [0.25, 1.05, 24.05], [0.26, 5.99, 21.61], [2.59, 1.05, 30.9], [2.59, 2.71, 28.69], [2.59, 1.06, 26.35], [2.6, 2.7, 24.06], [2.66, 0.98, 21.75], [0.25, 2.71, 30.9], [0.25, 4.37, 28.69], [0.25, 2.71, 26.35], [0.25, 4.38, 24.05], [0.28, 2.82, 21.89], [2.59, 4.36, 30.9], [2.59, 6.02, 28.69], [2.59, 4.37, 26.35], [2.59, 6.03, 24.02], [2.55, 4.39, 21.69]], "largest_force_eV_per_A": 0.05}, "run_times": ["structure search with the learned potential PET-MAD and D3 (52 atoms): 87 s on 16 vCPUs (AMD EPYC).", "r²SCAN+rVV10 relaxation of a slab in our DFT code, 3 runs (20 to 52 atoms): 14 to 109 s each on 16 vCPUs (AMD EPYC).", "r²SCAN+rVV10 single point of a slab in our DFT code, 3 runs (20 to 52 atoms): 28 to 93 s each on 16 vCPUs (AMD EPYC)."]}